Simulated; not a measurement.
{"reaction": "[Ag(NH₃)₃]⁺ + NH₃ ⇌ [Ag(NH₃)₄]⁺", "what": "Binding of NH₃, to give Ag(I) with 4 × ammonia, at a net charge of +1", "ligand": {"name": "ammonia", "as_a_neutral_molecule": "NH₃", "SMILES_without_its_movable_protons,_and_with_its_donors_numbered": "[NH3:1]"}, "about": "An equilibrium in water at 25 °C and infinite dilution, of the sort that decides what wet etches, cleans and polishes dissolve and keep in solution. A complex here has one central atom, and is given in its lowest form found, with whatever number of bound waters that has. Ions and ligands are crossed to fill series, so many of these species would really precipitate, polymerise or react further, or form too slowly to be seen, and none of that is considered.", "series": ["Binding of NH₃, to give M(I) with 4 × ammonia, at a net charge of +1", "Binding of L, with a charge of 0, to give Ag(I) with 4 × L, at a net charge of +1", "Binding of NH₃, to give Ag(I) with n × ammonia, at a net charge of +1"], "method": {"solvent": "There are two models of the water, both inside a continuum. The fuller one gives each solute 12 explicit outer waters, beyond any that are bound to its centre. The other has no outer waters. The continuum has no hydrogen bonds, and hydrates small or highly charged ions too weakly, so without outer waters a reaction that neutralises charge is often too favourable by many powers of ten.", "structures": "The learned potential OrbMol-v2, with a cheap continuum and corrections from DFT, searched the number of bound waters, the donors, the protons' places, the shape and the conformation. The lowest forms were then relaxed in B3LYP-D4 by PySCF, in C-PCM water with SMD's radii, with def2-SVP on H to F, def2-TZVP on heavier atoms (less the main groups' f functions), and diffuse functions on N, chalcogens and halogens. They were ranked by their free energy in ωB97M-V, the main method, less 8 kJ/mol for each bound water, which is our estimate of its gain from outer waters. The lowest was given outer waters, as were any close second and any likely form with one or two more bound waters, which may last only among outer ones. The lowest of those was then taken, by that method and the potential's vibrations, or by DFT's own where those were in doubt. It's used in every method. The model with no outer waters uses the form from which that cluster was begun, which needn't be its own lowest. Except under its clusters, a species is described below as it is with no outer waters.", "outer_waters": "The learned potential searched about 250 arrangements of the outer waters on that form, and B3LYP-D4 relaxed the whole of the likeliest cluster in which the solute keeps its protons and ligands. Its vibrations are from one-sided differences of DFT's forces, less the potential's estimate of their anharmonic error. A solute X has the chemical potential of X(H₂O)₁₂, less that of (H₂O)₁₂ at a twelfth of the liquid's concentration. One minimum so stands for the liquid's many arrangements. Bound waters may come off as it relaxes, which leaves more than 12 outer ones, and those further ones are subtracted at water's own chemical potential. The solute's conformation isn't searched again among the waters, so it may keep an inner hydrogen bond that they would really open. A free ligand, or an ion with only water's ligands, usually has the mean of two or three independent searches. Any CCSD(T) value with outer waters is ωB97M-V's, plus what CCSD(T) changes in the reaction without them, in which each proton is for this counted as H₃O⁺ less H₂O. There is none if a species has another form among the waters.", "free_energies": "All methods share the terms for nuclear motion: a rigid rotor with B3LYP-D4's unscaled harmonic vibrations, from differences of its forces, with Grimme's free-rotor entropy for modes under about 100 cm⁻¹. Small imaginary wavenumbers, which waters' nearly free turns often give, count as real. The terms include the spin's multiplicity and the symmetry number, which for a complex and its clusters is that of its donors on the nearest ideal polyhedron, halved if it's chiral and its ligand isn't. A linear complex has the whole molecule's, if that is larger. Other forms, conformers and orbital degeneracy aren't counted. Solutes are at 1 mol/L, and water is the pure liquid.", "energies": "Final energies are single points by PySCF, in the def2-TZVPD basis with density fitting, in SMD's continuum of water at 25 °C, with SMD18's radii for Br and I and at least 2 Å for each metal. Elements past Kr have def2's scalar-relativistic core potentials, and there is no other relativity, no spin–orbit coupling and no counterpoise correction. The second continuum is C-PCM, with 1.2 times the van der Waals radii (1.32 Å for H, and at least 2.4 Å for metals) and no surface tensions. The values in a vacuum are on the same structures. There most ions with two or more negative charges don't bind their last electrons, which only the basis holds in. CCSD(T) is a composite estimate of its basis limit in a vacuum, with ωB97M-V's solvation energy added: Hartree–Fock in quadruple zeta, MP2's correlation extrapolated from triple and quadruple zeta (both by PySCF), and Psi4's DLPNO-CCSD(T) less its local MP2 in triple zeta, with its normal cut-offs, but for a tight one on pairs and looser ones on triples. The bases are jun-cc-pV(n+d)Z for H, B to F and Al to Cl, cc-pwCVnZ for the d block, and aug-cc-pwCVnZ less its highest diffuse shell for the heavier p block, with core potentials from Cu on. The d block's outer cores and the heavier p block's d shells are correlated, and other cores are frozen. On 14 small reactions of ours, the local approximation was 0.014 eV (0.6% of their mean size) from canonical CCSD(T) on average, and at most 0.04 eV (3%), and bound every complex a little too weakly.", "water": "With outer waters, a water molecule's chemical potential is the step from (H₂O)₁₂ to (H₂O)₁₃, by the means of about 16 searches of each. Without them, it's that of one molecule in the continuum, at 55.34 mol/L.", "properties": "Charges, spins and Wiberg's bond orders are of ωB97M-V's orbitals in SMD, in intrinsic atomic orbitals that are built on the free atoms' Hartree–Fock orbitals. The frontier levels are that calculation's too, where the lowest empty one is often a diffuse state, and the dipole is about the centre of mass.", "tests": "Of 464 species that were searched again with twice the starts, 13 came out over 14 kJ/mol lower with outer waters, which is 2.5 powers of ten in a constant, and 13 as much higher. The largest fall was 25 kJ/mol. Of 925 searches of outer waters on ions that had several, 1 ended over 25 kJ/mol above their middle one, or the lower of two. Such a stray is left out, but wouldn't be noticed in a complex with a ligand, which nearly always has only one. In 189 reactions with no outer waters, ωB97M-V/def2-QZVPPD was 2.9 kJ/mol from the main method on average (4.2% of their free energies' mean size). In 189 reactions with no outer waters, ωB97M-V by Psi4 was 0.9 kJ/mol from the main method on average (1.3% of their free energies' mean size).", "runs": "The runs below include those on rival forms, whose warnings needn't apply to the forms that are used."}, "doubts": ["Some of these results are doubtful; see the notes after them."], "results": [{"model": "with 12 outer waters", "equation": "[Ag(NH₃)₃]⁺ + NH₃ ⇌ [Ag(NH₃)₄]⁺", "known_error": "Against 553 binding constants that were measured, or follow from measured constants, ωB97M-V's values with 12 outer waters were 2.5 powers of ten off on average (50% of their mean size), with a mean error of +1.8. The other methods' average misses were: PBE0-D3(BJ) 3.3, r²SCAN-D4 2.9, CCSD(T) 2.5 (on 131). Between like-charged cases that differ only in the ion or the ligand, the 2741 changes were off by 67% of their measured mean size, and 92% of the 1754 of a power of ten or more had the right sign. Within one oxidation state, the 2708 changes were off by 67% of their measured mean size, and 92% of the 1736 of a power of ten or more had the right sign. The check of ωB97M-V, whose marks were 2 powers of ten, 50% and 85%, was missed. For the 270 with a ligand that we class, like this one, as binding by one donor, the mean error was +0.3, with a standard deviation of 1.9. For the 8 with this case's charges, the mean error was +0.3, with a standard deviation of 1.5. For the 23 with this ion, the mean error was +0.3, with a standard deviation of 2.7. For the 23 with this ligand, the mean error was +1.3, with a standard deviation of 1.1.", "scatter": "Independent searches of one solute's outer waters scatter by about 6 kJ/mol, which here is a standard deviation of about 1.5 in the value.", "log₁₀ K of binding": {"ωB97M-V": 0.3, "PBE0-D3(BJ)": -1.6, "r²SCAN-D4": -1.5, "CCSD(T)": -0.6}, "agreement": "The 4 methods differ in sign, and span 1.9. They share the structures and the model of the water, whose errors aren't in that spread."}, {"model": "with no outer waters", "equation": "[Ag(NH₃)₃]⁺ + NH₃ ⇌ [Ag(NH₃)₄]⁺", "known_error": "Against 553 binding constants that were measured, or follow from measured constants, ωB97M-V's values with no outer waters were 9.3 powers of ten off on average (185% of their mean size), with a mean error of +9.3. The other methods' average misses were: PBE0-D3(BJ) 10.0, r²SCAN-D4 10.1, LC-ωPBE-D3(BJ) 10.4, CCSD(T) 9.1 (on 188). Between like-charged cases that differ only in the ion or the ligand, the 2741 changes were off by 121% of their measured mean size, and 93% of the 1754 of a power of ten or more had the right sign. Within one oxidation state, the 2708 changes were off by 120% of their measured mean size, and 93% of the 1736 of a power of ten or more had the right sign. The check of ωB97M-V, whose marks were 2 powers of ten, 50% and 85%, was missed. For the 270 with a ligand that we class, like this one, as binding by one donor, the mean error was +6.9, with a standard deviation of 5.1. For the 8 with this case's charges, the mean error was +3.2, with a standard deviation of 1.3. For the 23 with this ion, the mean error was +4.9, with a standard deviation of 3.1. For the 23 with this ligand, the mean error was +3.0, with a standard deviation of 1.5.", "log₁₀ K of binding": {"ωB97M-V": -1.0, "PBE0-D3(BJ)": -1.6, "r²SCAN-D4": -1.7, "LC-ωPBE-D3(BJ)": -1.2, "CCSD(T)": -2.0}, "agreement": "The 5 methods agree in sign, and span 1.0, or 100% of ωB97M-V's value. They share the structures and the model of the water, whose errors aren't in that spread.", "in_another_continuum": {"ωB97M-V in C-PCM": -0.8}}], "free_energy's_parts_kJ_per_mol": {"ωB97M-V energy in a vacuum": -58.8, "ωB97M-V SMD solvation": 34.4, "B3LYP-D4 nuclear motion, with spin and symmetry": 30.2, "total with no outer waters": 5.8, "ωB97M-V change to the model with outer waters": -7.5, "total with 12 outer waters": -1.7}, "species": [{"species": "[Ag(NH₃)₃]⁺", "spin": "singlet", "coordination_number": 3, "shape": "distorted T-shaped", "bonds_to_the_centre": [{"donor": "NH₃", "B3LYP-D4_lengths_Å": [2.217, 2.219, 2.493], "ωB97M-V_bond_orders": [0.24, 0.24, 0.1]}], "ωB97M-V_charges_e": {"Ag": 0.67, "NH₃, on average": 0.11}, "most_positive_proton": {"on": "N", "ωB97M-V_charge_e": 0.333, "B3LYP-D4_bond_length_Å": 1.023}, "ωB97M-V_levels_eV": {"highest filled": -8.974, "lowest empty": 0.741}, "ωB97M-V_dipole_D": 1.23, "ωB97M-V_SMD_solvation_energy_kJ_per_mol": -214.6, "CCSD_T1_diagnostic": 0.0103, "B3LYP-D4_zero_point_energy_kJ_per_mol": 292.0, "B3LYP-D4_symmetric_stretch_of_the_bonds_to_the_centre_cm⁻¹": 312, "symmetry_number": 2, "searched": {"relaxations by the learned potential": 352, "constitutions ranked by DFT": 7, "forms that DFT began to relax": 8}, "its_clusters_with_outer_waters": [{"hydrogen_bonds_given_to_the_outer_waters": 4, "hydrogen_bonds_taken_from_them": 0, "ωB97M-V_charge_on_them_e": 0.15, "B3LYP-D4_bonds_to_the_centre_Å": {"NH₃": [2.183, 2.199, 2.528]}, "ωB97M-V_chemical_potential_less_that_with_no_outer_waters_kJ_per_mol": 25.2}]}, {"species": "NH₃", "spin": "singlet", "most_positive_proton": {"on": "N", "ωB97M-V_charge_e": 0.304, "B3LYP-D4_bond_length_Å": 1.023}, "ωB97M-V_most_negative_donor's_charge_e": -0.91, "ωB97M-V_levels_eV": {"highest filled": -10.225, "lowest empty": 1.528}, "ωB97M-V_dipole_D": 2.06, "ωB97M-V_SMD_solvation_energy_kJ_per_mol": -13.8, "CCSD_T1_diagnostic": 0.0081, "B3LYP-D4_zero_point_energy_kJ_per_mol": 88.7, "symmetry_number": 3, "searched": {"relaxations by the learned potential": 88, "constitutions ranked by DFT": 1, "forms that DFT began to relax": 1}, "its_clusters_with_outer_waters": [{"hydrogen_bonds_given_to_the_outer_waters": 0, "hydrogen_bonds_taken_from_them": 1, "ωB97M-V_charge_on_them_e": -0.11, "ωB97M-V_chemical_potential_less_that_with_no_outer_waters_kJ_per_mol": 13.4}, {"hydrogen_bonds_given_to_the_outer_waters": 0, "hydrogen_bonds_taken_from_them": 1, "ωB97M-V_charge_on_them_e": -0.12, "ωB97M-V_chemical_potential_less_that_with_no_outer_waters_kJ_per_mol": 7.4}, {"hydrogen_bonds_given_to_the_outer_waters": 1, "hydrogen_bonds_taken_from_them": 1, "ωB97M-V_charge_on_them_e": -0.1, "ωB97M-V_chemical_potential_less_that_with_no_outer_waters_kJ_per_mol": 12.0}]}, {"species": "[Ag(NH₃)₄]⁺", "spin": "singlet", "coordination_number": 4, "shape": "tetrahedral", "bonds_to_the_centre": [{"donor": "NH₃", "B3LYP-D4_lengths_Å": [2.389, 2.39, 2.396, 2.397], "ωB97M-V_bond_orders": [0.14, 0.14, 0.14, 0.14]}], "ωB97M-V_charges_e": {"Ag": 0.67, "NH₃, on average": 0.08}, "most_positive_proton": {"on": "N", "ωB97M-V_charge_e": 0.32, "B3LYP-D4_bond_length_Å": 1.022}, "ωB97M-V_levels_eV": {"highest filled": -9.162, "lowest empty": 0.694}, "ωB97M-V_dipole_D": 0.06, "ωB97M-V_SMD_solvation_energy_kJ_per_mol": -194.0, "CCSD_T1_diagnostic": 0.0097, "B3LYP-D4_zero_point_energy_kJ_per_mol": 383.3, "B3LYP-D4_symmetric_stretch_of_the_bonds_to_the_centre_cm⁻¹": 262, "symmetry_number": 12, "searched": {"relaxations by the learned potential": 440, "constitutions ranked by DFT": 4, "forms that DFT began to relax": 3}, "B3LYP-D4_harmonic_wavenumbers_cm⁻¹": "24i 12 20 31 34 36 37 39 42 222 225 227 262 387 388 391 406 408 410 412 414 1102 1103 1103 1104 1589 1590 1590 1591 1592 1592 1592 1593 3465 3465 3465 3465 3582 3582 3582 3582 3582 3582 3582 3583", "B3LYP-D4_atoms_Å": "Ag 0.000 0.000 0.000; N -0.678 -0.373 -2.261; H -1.491 -0.989 -2.322; H 0.062 -0.807 -2.817; H -0.931 0.496 -2.735; N 1.951 -1.288 0.498; H 2.637 -0.753 1.034; H 1.733 -2.122 1.047; H 2.426 -1.610 -0.349; N 0.482 2.324 0.328; H -0.366 2.895 0.346; H 0.969 2.494 1.211; H 1.075 2.704 -0.413; N -1.778 -0.621 1.483; H -1.433 -0.859 2.415; H -2.298 -1.434 1.145; H -2.457 0.133 1.605", "its_clusters_with_outer_waters": [{"hydrogen_bonds_given_to_the_outer_waters": 4, "hydrogen_bonds_taken_from_them": 0, "ωB97M-V_charge_on_them_e": 0.05, "B3LYP-D4_bonds_to_the_centre_Å": {"NH₃": [2.325, 2.387, 2.397, 2.432]}, "ωB97M-V_chemical_potential_less_that_with_no_outer_waters_kJ_per_mol": 28.6}], "the_first_cluster's_B3LYP-D4_atoms_Å": "Ag 0.000 0.000 0.000; N -0.472 1.802 -1.508; H -0.858 1.596 -2.431; H 0.480 2.158 -1.649; H -1.011 2.578 -1.114; N 1.763 -1.115 -1.160; H 2.617 -0.565 -1.024; H 1.954 -2.063 -0.833; H 1.599 -1.178 -2.167; N 1.225 1.237 1.698; H 0.851 1.267 2.648; H 2.154 0.818 1.767; H 1.362 2.206 1.409; N -1.635 -1.322 0.992; H -1.486 -2.319 0.832; H -2.564 -1.095 0.633; H -1.668 -1.185 2.004; O -3.515 0.653 -1.100; H -2.543 0.672 -1.074; H -3.732 -0.202 -1.503; O 4.107 2.934 3.587; H 4.175 2.806 4.546; H 3.246 3.408 3.453; O -0.501 3.214 4.188; H -0.344 2.517 4.842; H -1.033 2.785 3.475; O -4.274 1.076 1.516; H -4.074 0.843 0.577; H -4.429 0.229 1.960; O 4.047 0.879 -0.472; H 4.182 0.793 0.505; H 4.937 0.956 -0.846; O 2.403 2.925 -1.424; H 2.110 3.507 -0.690; H 2.978 2.240 -1.016; O -1.832 2.149 2.050; H -1.230 1.511 1.630; H -2.736 1.756 1.939; O 1.353 4.675 0.500; H 1.614 5.585 0.294; H 1.540 4.562 1.470; O 4.299 0.580 2.230; H 5.134 0.161 2.488; H 4.256 1.428 2.743; O 1.789 4.307 3.152; H 1.865 5.193 3.579; H 0.976 3.892 3.536; O -1.443 4.329 0.311; H -1.618 3.592 0.937; H -0.472 4.468 0.367; O 2.084 6.820 4.262; H 1.288 7.362 4.143; H 2.222 6.802 5.222"}], "notes_on_the_results": {"doubts": ["[Ag(NH₃)₄]⁺: Other clusters with outer waters were dropped as DFT relaxed them (in 1 attempt, a ligand came off the centre), so any that lasted may be untypical."]}, "run_times": ["a search by a learned potential (OrbMol-v2, with a cheap continuum), with single points by B3LYP-D4 in C-PCM water in PySCF, 3 runs (3 to 16 atoms): 18 to 119 s each on 8 vCPUs (AMD EPYC, Intel Xeon).", "relaxation of the likeliest forms by B3LYP-D4 in C-PCM water, in PySCF, 3 runs (3 to 16 atoms): 17 to 346 s each on 4 vCPUs (AMD EPYC).", "a search by a learned potential (OrbMol-v2, with a cheap continuum), with single points and forces by B3LYP-D4 in C-PCM water in PySCF (19 atoms): 166 s on 8 vCPUs (AMD EPYC).", "relaxation of the likeliest forms by B3LYP-D4 in C-PCM water, in PySCF, 2 runs (19 to 20 atoms): 123 to 144 s each on 8 vCPUs (AMD EPYC).", "vibrations by B3LYP-D4 in C-PCM water, in PySCF, 3 runs (3 to 13 atoms): 5 to 329 s each on 4 vCPUs (AMD EPYC).", "def2-TZVPD single points in PySCF, in four functionals in SMD water, and in ωB97M-V also in C-PCM and a vacuum, 6 runs (3 to 17 atoms): 11 to 205 s each on 4 vCPUs (AMD EPYC).", "a search for forms with more bound waters by a learned potential (OrbMol-v2, with a cheap continuum), with single points by B3LYP-D4 in C-PCM water in PySCF (16 atoms): 28 s on 8 vCPUs (AMD EPYC).", "a search of outer waters by a learned potential (OrbMol-v2, with a cheap continuum), 6 runs (40 to 53 atoms): 514 to 883 s each on 32 vCPUs (AMD EPYC, Intel Xeon).", "relaxation with outer waters by B3LYP-D4 in C-PCM water, in PySCF, 6 runs (40 to 53 atoms): 252 to 1,907 s each on 16 vCPUs (AMD EPYC).", "def2-TZVPD single points in PySCF, in three functionals in SMD water, 3 runs (49 to 53 atoms): 702 to 841 s each on 16 vCPUs (AMD EPYC).", "vibrations with outer waters by B3LYP-D4 in C-PCM water, in PySCF, 7 runs (40 to 53 atoms): 763 to 1,674 s each on 32 vCPUs (AMD EPYC).", "def2-TZVPD single points in PySCF, in three functionals in SMD water, 3 runs (40 atoms): 663 to 699 s each on 8 vCPUs (AMD EPYC).", "a search by a learned potential (OrbMol-v2, with a cheap continuum), with single points by B3LYP-D4 in C-PCM water in PySCF (20 atoms): 92 s on 16 vCPUs (AMD EPYC).", "a search by a learned potential (OrbMol-v2, with a cheap continuum), with single points and forces by B3LYP-D4 in C-PCM water in PySCF (20 atoms): 191 s on 16 vCPUs (AMD EPYC).", "vibrations by B3LYP-D4 in C-PCM water, in PySCF (17 atoms): 186 s on 16 vCPUs (AMD EPYC)."]}